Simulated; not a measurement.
{"formula": "BiFeCr2O8", "space_group": "C2/m", "property": "band gap", "method": {"name": "HSE06, without phonons or spin–orbit coupling, but for the values that name the coupling", "program": "dft", "known_error": "In our tests on 44 magnetic insulators of 3d metals, HSE06 missed the measured gap, mostly an edge of absorption, by 0.7 eV on average, and was usually too wide."}, "notes": ["The least direct gap is taken within one spin.", "HSE06's band edges were sought on its k-mesh, at points where the ground state's bands lie at or near their edges, and where its own levels pointed to a narrower gap. So a place that symmetry doesn't fix is usually taken from those bands, and is only rough.", "HSE06 can hold up moments and open a false gap in a compound that is really a metal, as many with one d electron or a mixed valence are.", "That is with the moments along c, and is only an estimate, since a magnet's band edges may be other states in the two methods.", "Coordinates of k are in the reciprocal axes of the conventional cell.", "The remaining notes are on the crystal's structure and ground state.", "r²SCAN+U can choose the wrong magnetic order, or give one to a crystal that really has none."], "values": {"band_gap_eV": 1.61, "gap_type": "indirect", "valence_top_at": "near k = (0.5, 0, 0.39)", "conduction_bottom_at": "zone-boundary point k = (1, 0, 0)", "least_direct_gap_eV": 1.73, "least_direct_gap_at": "near k = (0.43, 0, 0.45)", "band_gap_with_spin_orbit_eV": 1.61, "sizes_of_the_largest_moments_within_atomic_spheres_μB": {"Fe": 4.01, "Cr": 1.71, "O": 0.2}}, "structure": {"cell": {"a": 6.575, "b": 6.484, "c": 6.102, "beta": 91.35}, "sites": [["Bi", "2a", 0, 0, 0], ["Fe", "2c", 0, 0, 0.5], ["Cr", "4i", 0.4956, 0, 0.7382], ["O", "4i", 0.3171, 0, 0.5068], ["O", "4i", 0.32, 0, 0.0035], ["O", "8j", 0.002, 0.2061, 0.7378]], "relaxed_in": "r²SCAN+U (U = 2.5 eV on Fe and 1 eV on Cr)", "starting_structure": "a calculated one from the Alexandria database"}, "ground_state": {"method": "r²SCAN+U", "program": "dft", "energy_above_hull_meV_per_atom": 118, "band_gap_eV": 0.24, "band_gap_with_spin_orbit_eV": 0.24, "magnetic_order": "ferrimagnetic"}, "notes_on_the_results": {"notes": ["Both edges belong to the minority spin.", "Spin–orbit coupling doesn't change the gap in r²SCAN+U on this structure, and so is taken not to change HSE06's.", "The coupling changes the ground state's gap by at most a third, and on average narrows its direct gaps by under a third of the least one, so the bands are taken not to be inverted by it."]}, "run_times": {"this_property": ["HSE06 single point with band energies, 2 runs (12 atoms, 75 k-points, spin-polarised): 37 s (bands at 14 k-points) and 40 s (bands at 9 k-points) on 16 vCPUs (AMD EPYC)."]}}